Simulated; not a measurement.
{"formula": "DyAuIn", "space_group": "P-62m", "property": "plasma frequency and Fermi velocity", "method": {"name": "r²SCAN", "program": "Our DFT code and BoltzTraP2 26.3.1", "known_error": "In our tests on 28 metals, its plasma frequencies missed the measured ones by 13% in the median and were mostly too high, most of all in the magnets Fe and FeSn, at 1.7 and 2.6 times the measured."}, "notes": ["BoltzTraP2 interpolated the bands from 228 irreducible k-points. The sums over the Fermi surface are at 300 K, without spin–orbit coupling. The plasma frequency is Drude's, unscreened. All electrons are taken to have one mean free path λ, which isn't calculated. Correlations that make electrons heavier are left out.", "The remaining notes are on the crystal's structure and ground state.", "Dy is calculated as trivalent, with its 4f electrons held in the core, so their moment and levels are left out. Its PAW file is pslibrary's, regenerated with an added f projector that was set by agreement with VASP.", "The ground state's values with spin–orbit coupling are our DFT code's without it, plus the changes that VASP finds in r²SCAN, since our DFT code can't add it with our PAW files that hold 4f electrons in the core."], "caution": "The crystal's structure or ground state is in some doubt; see the notes after the results.", "structure": {"cell": {"a": 7.738, "c": 3.919}, "sites": [["Dy", "3f", 0.4034, 0, 0], ["Au", "1a", 0, 0, 0], ["Au", "2d", "1/3", "2/3", 0.5], ["In", "3g", 0.7378, 0, 0.5]], "relaxed_in": "r²SCAN", "starting_structure": "a measured one from the Crystallography Open Database"}, "values": {"plasma_frequency_eV": 3.35, "rms_fermi_velocity_1e5_m_per_s": 5.54, "resistivity_times_mean_free_path_1e-16_ohm_m2": 25.6, "lowest_plasma_frequency_eV": 1.7, "highest_plasma_frequency_eV": 5.29, "resistivity_times_mean_free_path_along_best_axis_1e-16_ohm_m2": 11.0, "resistivity_times_mean_free_path_along_worst_axis_1e-16_ohm_m2": 76.3}, "ground_state": {"method": "r²SCAN", "program": "our DFT code", "energy_above_hull_meV_per_atom": 0, "magnetic_order_without_4f_moments": "none"}, "notes_on_the_results": {"notes": ["The plasma frequency is 1.70 eV in the ab plane and 5.29 along c, with a root mean square of 3.35. On their own k-mesh, these sums have 0.32 states per eV and atom at the Fermi level.", "The resistivity times λ is 76.3 × 10⁻¹⁶ Ω m² in the ab plane and 11.0 along c, with a harmonic mean of 25.6.", "The remaining notes are on the crystal's structure and ground state.", "Learned potentials relaxed some other structures of this formula and put them higher, and DFT didn't calculate them, so one may still be lower."]}, "run_times": {"this_property": ["Our DFT code, r²SCAN single point with band energies (9 atoms, 250 k-points, bands at 49 k-points): 24 s on 4 vCPUs (AMD EPYC).", "Our DFT code, r²SCAN single point with band energies, 4 runs (9 atoms, 250 k-points): from 12 s (bands at 108 k-points) to 25 s (bands at 320 k-points) on 16 vCPUs (AMD EPYC), summing to 73 s.", "BoltzTraP2, band interpolation and Boltzmann transport, 3 runs (9 atoms, 5 bands): from 5 s (228 irreducible k-points) to 7 s (108 irreducible k-points) on 4 vCPUs (AMD EPYC), summing to 18 s.", "Together these used 22 vCPU-minutes."]}}